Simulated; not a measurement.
{"formula": "ScSnTe3", "space_group": "P2_1/m", "property": "optical response and colour of a metal", "method": {"name": "r²SCAN+rVV10", "program": "dft", "known_error": "In our tests on 21 metals, its reflectance near 633 nm missed the measured one by 4 percentage points in the median, but by 19 to 28 in copper, TiN and AuAl₂, and in an earlier test by 38 in VN."}, "notes": ["The spectrum is that of independent particles, without local fields or spin–orbit coupling. The free electrons' damping isn't calculated, but taken as 0.1 eV. The transitions between bands are smeared by 0.1 eV, and their lifetimes, which would smooth peaks and dips, are left out.", "A reflectance is a flat surface's at normal incidence, and the colour is that of its mirror reflection in daylight. They and ε are means over polarisations. The film is free-standing and has that mean ε, and the sunlight is AM1.5G. The sphere is far smaller than the wavelength, and a value for a range is a mean over photon energy.", "Local fields would change ε most for light polarised perpendicular to its layers.", "The lowest plasmon is taken as the first energy at which ε₁ rises through zero with an ε₂ under 2, or under 5 if that zero is sharp. The strongest peak of energy loss can lie far higher. Over 8 eV ε₁ often grazes zero, so the plasmon can be many eV wide, and another zero could have counted. Its energy hasn't been tested against measurement."], "structure": {"cell": {"a": 7.439, "b": 4.144, "c": 10.272, "beta": 90.45}, "sites": [["Sc", "2e", 0.0728, 0.25, 0.3272], ["Sn", "2e", 0.4257, 0.25, 0.705], ["Te", "2e", 0.0805, 0.25, 0.8332], ["Te", "2e", 0.3828, 0.25, 0.1545], ["Te", "2e", 0.7593, 0.25, 0.5022]], "relaxed_in": "r²SCAN+rVV10", "starting_structure": "a calculated one from the Alexandria database"}, "values": {"unscreened_plasma_energy_of_free_electrons_eV": 2.15, "least_unscreened_plasma_energy_over_polarisations_eV": 1.54, "polarisation_of_plasmon_and_onset": "in the direction in which the crystal conducts best", "lowest_plasmon_eV": 15.82, "interband_onset_eV": null, "reflectance_percent": {"450 nm": 39, "550 nm": 37, "633 nm": 36, "650 nm": 36}, "permittivity_at_633_nm": {"ε1": 10, "ε2": 9.1}, "interband_ε2": {"0.5 eV": 12, "0.75 eV": 6.7, "1 eV": 7.9, "1.25 eV": 5.8, "1.5 eV": 4.8, "2 eV": 8.5, "3 eV": 11, "5 eV": 9.3}, "colour_CIELAB": {"L*": 67, "a*": -2, "b*": -2, "C*": 3}, "sunlight_absorbed_by_an_opaque_piece_percent": 64, "daylight_through_a_10_nm_film_percent": 39, "width_of_hyperbolic_range_eV": 0.0, "absorption_of_a_small_sphere_in_water_um2_per_um3": {"400 to 700 nm": 9.0, "700 to 1350 nm": 4.2}, "mean_interband_ε2_from_800_to_2500_nm": 6.9}, "ground_state": {"method": "r²SCAN+rVV10", "program": "dft", "energy_above_hull_meV_per_atom": 49, "magnetic_order": "none"}, "notes_on_the_results": {"notes": ["The free electrons' plasma energy is 2.15 eV (2.5 at 16° from a, 2.3 along b and 1.5 at 15° from c). The plasmon is given for light polarised in the direction in which the crystal conducts best. That polarisation's ε₁ first rises through zero at 0.67 eV, but with an ε₂ of 13 that is too damped to count as a plasmon. The lowest zero that is sharp, or has little loss, is the plasmon at 15.82 eV.", "Up to 8 eV, the mean ε₂ of the transitions between bands has a local peak of 16 at 4.3 eV. For light polarised in the direction in which the crystal conducts best, the ε₂ of the transitions between bands is already over 1 at 0.3 eV, the lowest energy that is looked at, so no onset is given. A clear window, in which it stays under 1 just above the plasmon, is looked for only where the plasmon lies under 5 eV.", "At 633 nm, by axis, ε is 9.1 + 7.0i at 34° from a, 10 + 7.4i at 33° from c and 12 + 13i along b. Depending on the polarisation, the reflectance runs from 29 to 41%, a contrast of 12 points.", "Between 0.5 and 5 eV, a small sphere of it in water absorbs with its most prominent peak at 0.68 eV, where its cross-section for each volume is 5.9 μm² per μm³ and ε is 1.2 + 6.2i for the polarisation that absorbs most. By 5 eV that cross-section has risen further, to 57. The sphere's plasmon needs ε₁ near −3.5 and a small ε₂.", "From 6.67 eV to 7.26 eV, ε₁ is negative for one polarisation and positive for another, and that is the widest of several such stretches. But to count as hyperbolic it has to be larger in size than ε₂ in both, and no such range is 0.05 eV wide. Within that stretch it comes nearest at 7.00 eV, where ε is −1.5 + 2.9i at 35° from a and 0.72 + 4.3i along b."]}, "run_times": {"this_property": ["r²SCAN+rVV10 single point with independent-particle optics (10 atoms, 192 k-points, 96-point k-mesh for the optics, 169 bands, k·p interpolation between the k-points): 40 s on 16 vCPUs (AMD EPYC)."]}}